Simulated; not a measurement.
{"formula": "CsTlHfCl6", "space_group": "P-31c", "property": "relaxed structure and formation energy", "method": {"name": "r²SCAN+rVV10", "program": "our DFT code"}, "notes": ["A learned potential took the relaxation's first steps, and DFT finished it. No distortion of lower symmetry was looked for, except any that an order of spins or orbitals brings, so the crystal may be unstable against one.", "The values with spin–orbit coupling rest on a further run, with no atom moved. All the others leave it out. In our tests on six compounds, our DFT code and VASP differed by 0.01 eV per atom on average in the coupling's effect on the formation energy.", "The hull is built from a list of measured and predicted phases of these elements, in the same method. Most of those were relaxed by a learned potential and then loosely by DFT, which in a few left the potential's cell as it was.", "In our tests the cohesive energies of 22 transition metals missed by 0.4 eV per atom on average, and a compound carries its elements' errors in proportion.", "Without spin–orbit coupling, which lowers free atoms of Tl, Pb, Bi and Po, the cohesive energy is too high.", "The formation energy is relative to bcc Cs, hcp Tl, hcp Hf and Cl₂ molecules.", "Our list of phases has no other structure of this formula, so none was compared.", "The gap of a halide in r²SCAN+rVV10 is typically 25 to 35% too narrow, by our tests.", "With spin–orbit coupling a gap in r²SCAN+rVV10 is usually too narrow, so it needn't be nearer the real one than the gap without."], "structure": {"cell": {"a": 7.762, "c": 12.079}, "sites": [["Cs", "2b", 0, 0, 0], ["Tl", "2c", "1/3", "2/3", 0.25], ["Hf", "2d", "2/3", "1/3", 0.25], ["Cl", "12i", 0.069, 0.4149, 0.6326]], "relaxed_in": "r²SCAN+rVV10", "before_relaxation": {"source": "a calculated one from the Alexandria database", "space_group": "P-31c", "cell": {"a": 7.755, "c": 13.641}, "sites": [["Cs", "2b", 0, 0, 0], ["Tl", "2c", "1/3", "2/3", 0.25], ["Hf", "2d", "2/3", "1/3", 0.25], ["Cl", "12i", 0.0711, 0.41, 0.6453]]}}, "values": {"formation_energy_eV_per_atom": -2.035, "energy_above_hull_meV_per_atom": 90, "cohesive_energy_eV_per_atom": 4.0, "band_gap_eV": 4.37, "gap_is_direct": false, "least_direct_gap_eV": 4.43, "density_g_per_cm3": 3.84, "volume_Å3_per_atom": 35.01, "magnetic_order": "none", "formation_energy_with_spin_orbit_eV_per_atom": -2.013, "band_gap_with_spin_orbit_eV": 4.23, "least_direct_gap_with_spin_orbit_eV": 4.28, "dimensions_of_bonding": 3, "is_polar": false, "nearest_neighbours_Å": {"Hf–Cl": 2.46, "Tl–Cl": 3.19, "Cs–Cl": 3.39}, "neighbours": {"Cs": "6 Cl at 3.39 Å [CsCl₆ octahedron, angles 80 to 100°]", "Tl": "6 Cl at 3.19 Å", "Hf": "6 Cl at 2.46 Å [HfCl₆ octahedron]", "Cl": "1 Hf at 2.46 Å, 1 Tl at 3.19 Å and 1 Cs at 3.39 Å"}, "lowest_mixture_of_other_formulas": [{"formula": "Cs2HfCl6", "space_group": "Fm-3m", "share_of_atoms": 0.5, "formation_energy_eV_per_atom": -2.414, "structure_is_from": "the Materials Project"}, {"formula": "Tl2HfCl6", "space_group": "P2_1/c", "share_of_atoms": 0.5, "formation_energy_eV_per_atom": -1.836, "structure_is_from": "Alexandria"}], "energy_above_that_mixture_meV_per_atom": 90}, "notes_on_the_results": {"notes": ["Through its 6 Cl, Tl shares edges with 3 Hf. Through its 6 Cl, Hf shares edges with 3 Tl. That count leaves out Cs.", "No moments survive from a start with parallel spins.", "The band gap is indirect, from a point near k = (0.67, −0.33, 0.11) to Γ. The least direct gap lies at a point near k = (0.6, −0.2, 0.33). Here k is in the reciprocal axes of the conventional cell."], "on_the_method": {"known_error": "On compounds with a large volume per atom in our tests, it missed measured formation enthalpies by 0.06 eV per atom and volumes by 1.7% on average. Its competing phases and elements may have used any of our builds. Put on one zero, their energies agreed within 0.13 meV per atom in nine of ten, but about one magnetic run in fifty ended in another state."}}, "run_times": {"relaxation_and_ground_state": ["The learned potential PET-MAD, first guess at the structure, which DFT may not use (18 atoms): 10 s on 4 vCPUs (AMD EPYC).", "Our DFT code, r²SCAN+rVV10 single point, 2 runs (18 atoms): 14 s (12 k-points) and 25 s (18 k-points, spin-polarised) on 4 vCPUs (Intel Xeon).", "Our DFT code, r²SCAN+rVV10 relaxation, 3 runs (18 atoms): from 8 s (18 k-points, 2 steps) to 20 s (18 k-points, 7 steps) on 16 vCPUs (Intel Xeon), summing to 43 s.", "Our DFT code, r²SCAN+rVV10 single point with band energies, 2 runs (18 atoms, 18 k-points): 10 s (bands at 21 k-points) and 15 s (bands at 33 k-points) on 16 vCPUs (Intel Xeon).", "Our DFT code, r²SCAN+rVV10+SOC single point with band energies, 2 runs (18 atoms, 12 k-points): 27 s (with a search for the band edges over many further k-points) and 28 s (bands at 12 k-points) on 16 vCPUs (Intel Xeon).", "Together these used 36 vCPU-minutes."]}}